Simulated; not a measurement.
{"property": "core-level binding energies and their shifts (XPS)", "surface": "β-Si₃N₄(0001) with 6.0 NH₂ and 6.0 NH per nm²", "species": "What this step leaves on the surface.", "step": "Co-reactant's ligand exchange, on β-Si₃N₄(0001) with 6.0 NH₂ and 6.0 NH per nm²: first GaEt₃ binds at N–H and loses Et as C₂H₆; and in this step NH₃ replaces the grafted group's Et with NH₂, releasing C₂H₆", "equation": "N–GaEt₂* + NH₃ → N–GaEt(NH₂)* + C₂H₆", "notation": "A star marks what is bound to the surface. The atoms before a grafted atom count the surface's hydrogens that its ligands have taken, and it may be bonded to more. Et is ethyl.", "molecules": ["GaEt₃, triethylgallium (TEGa)", "NH₃, ammonia", "C₂H₆, ethane"], "structure_from": "r²SCAN+rVV10 in our DFT code relaxed it, after a search with a learned potential. In that functional the step's energy is -0.82 eV, where a negative one is downhill. That doesn't show that the step occurs, and the product may have lower forms.", "series": ["Core levels after a step on several surfaces: first GaEt₃ binds at X–H and loses Et as C₂H₆; and in this step NH₃ replaces the grafted group's Et with NH₂, releasing C₂H₆, changing the surface", "Core levels after a step on β-Si₃N₄(0001) with 6.0 NH₂ and 6.0 NH per nm²: first MEt₃ binds at N–H and loses Et as C₂H₆; and in this step NH₃ replaces the grafted group's Et with NH₂, releasing C₂H₆, changing the central atom M", "Core levels after a step on β-Si₃N₄(0001) with 6.0 NH₂ and 6.0 NH per nm²: first GaL₃ binds at N–H and loses L as HL; and in this step NH₃ replaces the grafted group's L with NH₂, releasing HL, changing the ligand L", "Core levels after a step on β-Si₃N₄(0001) with 6.0 NH₂ and 6.0 NH per nm²: first GaEt₃ binds at N–H and loses Et as C₂H₆; and in this step HY replaces the grafted group's Et with Y, releasing C₂H₆, changing the molecule HY"], "slab": "The slab was cut from the bulk crystal, with five atomic planes. Its lowest layers are held at the bulk's places, and their cut bonds are capped with H. Its top was annealed with the learned potential PET-MAD-S 1.6, and r²SCAN+rVV10 then chose among several forms. Here its cell has 45 Si, 70 N, 51 H, Ga and 2 C in all, on 1.50 nm², which makes 0.67 of the added species per nm². The crystal's own narrow channels run straight through the slab, to its held back.", "definition": "A binding energy is the energy that takes one electron out of that atom's core shell, with the other electrons relaxed and the nuclei held, as in the main line of an X-ray photoelectron spectrum (XPS). It counts from the clean face's vacuum level, with the substrate's own lines held where they are on the clean face, as spectra are aligned in practice. A measured spectrum counts from the sample's Fermi level, and so lies several eV lower, so it's the distances between the lines here, the substrate's included, that compare with one. A shift is this line less the other, so that a positive one is a higher binding energy. Its initial-state part is the change in the depth of the shell's Kohn–Sham level without a hole, and its final-state part is the rest, which is negative where the hole is better screened. Satellites, multiplets and vibrations are left out.", "method": "Plane-wave PAW DFT in VASP 6.6.1, in r²SCAN, HSE06 and PBEsol, all on that one structure, with a cutoff of 450 eV, real-space projectors, Gaussian smearing of 0.05 eV, the Γ point, and the Coulomb kernel cut off across the vacuum. The PAW files are Si_GW, N_GW, H, Ga_d and C. Each energy is the difference of two self-consistent total energies, with and without the hole (ΔSCF). The hole is spherical and has no spin, and the rest of the core is frozen. The runs have no spin. The electron leaves the slab. Our own classical correction turns the thin slab, with a hole in every cell, into a thick solid with one hole. It treats the hole as a charge in a layered dielectric (after Komsa and Pasquarello, Phys. Rev. Lett. 110, 095505, 2013), whose permittivity is the slab's own answer to a field in r²SCAN. With a hole the bands' fillings are held, with few or no empty bands, so VASP's warnings of too few bands and of their order are expected. The energy is minimised until a step gains under 3 meV, or for at most 16 steps (twice, if those still gain over 30), in PBEsol from the ground state's orbitals, and then in each other functional from the last one's. That aims at the state which grows out of the ground state, though where the hole pulls an empty level down, electrons can drift into it. Charges are Bader's, from critic2, and count the hole's own. They're only a rough guide to a shift, since a hole makes its atom's basin swell, and the border between two atoms of one element moves easily. So a species' gain of Bader electrons overstates what the hole draws from the slab, most of all where its atom is bonded to the surface. A bond here is a distance within about 0.4 Å of the sum of two covalent radii.", "scale": "The calculation gives only differences, so each functional is made to match one measured line of each element, which no shift depends on: Ga 2p3/2 at 1116.4 eV from the Fermi level in gallium (as given by the X-Ray Data Booklet), with HSE06 made to match r²SCAN on GaMe3 gas instead; N 1s at 405.52 eV in NH3 gas (as given by Jana and Herbert, 2023); C 1s at 290.84 eV in CH4 gas (as given by Wang and Chong, 2025); Si 2p3/2 at 107.1 eV in SiH4 gas (our estimate from the 107.3 eV that Ozaki et al., 2016 give for Si 2p, which we take for the doublet's centre). ", "known_errors": "Our lab check was on OH, water and small molecules on oxides, half of them on TiO₂. r²SCAN missed 14 measured shifts between two lines of one element in one sample by 0.30 eV on average, or 11% of their mean size (HSE06 by 0.31 eV and PBEsol by 0.29 eV), and by 1.1 at most, and had the right sign in 14 of the 14 of 0.2 eV or more. It missed 4 distances between lines of unlike elements by 0.34 eV on average, or 0.16% (HSE06 by 0.26 eV and PBEsol by 0.53 eV), and by 0.5 at most. That met our own marks. It had no case like this one, with such a species on this sort of substrate, so these values' errors may be larger. The scale of Ga is set in a metallic crystal, and carries over to other materials less well. On such scales r²SCAN's binding energies of gases were off from measurements by -0.1 to +0.1 eV for Sn, -1.2 to -0.3 eV for Ti, -1.1 to -0.3 eV for Cr, +0.3 to +0.4 eV for Fe and +0.2 to +0.9 eV for Co (at most 0.3%), and no other element was tested. A distance between such a line and another element's has that error too, and shifts between like compounds should be surer. On the molecules by which we chose the PAW files, r²SCAN's shifts differed on average from those of all-electron PySCF, whose whole core relaxes, by 0.04 eV for Ga (2%; 4 molecules; 0.29 eV in the final-state part alone), 0.04 eV for N (1%; 8 molecules; 0.02 eV in the final-state part alone), 0.05 eV for C (1%; 10 molecules; 0.03 eV in the final-state part alone) and 0.18 eV for Si (7%; 6 molecules; 0.11 eV in the final-state part alone). In tests on a few insulators and semiconductors, a line moved by 0.03 eV on average and 0.16 at most with the holes twice as far apart, at the same coverage (21 holes, in PBEsol); by 0.03 eV on average and 0.10 at most with a thicker slab (9 holes, in PBEsol); by 0.01 eV on average and 0.08 at most with a finer k-mesh (15 holes, in PBEsol); by 0.03 eV on average and 0.13 at most with a cutoff of 600 eV and exact projectors (9 holes, in r²SCAN). Between our thin slabs of one compound, the distance of the substrate's own lines from each other varies by up to about 0.4 eV (0.7 in SrTiO₃). No shift of a surface species from a free molecule was checked against measurements, and such a one also has the error of the face's vacuum level. The lines are for this coverage, and include the field of the species in the other cells. In three PBEsol tests outside metals, a quarter of the coverage moved a line by 0.14 to 0.37 eV, or 14 to 27% of the species' change to the vacuum level. A line also depends on its structure: bonds 0.02 Å shorter moved one molecule's Hf 4f by 0.22 eV.", "substrate": {"about": "Its own lines are of a hole on one atom near the clean slab's middle, which is only 4 Å under its outermost atoms, moved by their initial-state shifts to the mean of that element's atoms there.", "binding_energy_eV": {"Si 2p3/2": {"r²SCAN": 104.67, "HSE06": 104.68, "PBEsol": 104.55}, "N 1s": {"r²SCAN": 400.42, "HSE06": 400.44, "PBEsol": 400.55}}, "standard_deviation_of_those_atoms'_levels_in_r²SCAN_eV": {"Si": 0.05, "N": 0.1}, "electronic_permittivity_in_the_slab's_middle_in_r²SCAN": 4.1, "change_of_the_vacuum_level_from_the_clean_face's_in_r²SCAN_eV": 0.29}, "lines": [{"line": "Ga 2p3/2", "atom": "Ga1", "which_is": "Ga in C2H7GaN, bonded to N and C, and to 2 N of the surface", "atoms_like_it_with_itself": 1, "bond_lengths_ang": {"N": [1.88], "C": [2.0], "surface N": [1.94, 2.07]}, "height_over_the_clean_face's_outermost_heavy_atom_ang": 0.3, "binding_energy_eV": {"r²SCAN": 1120.68, "HSE06": 1120.7, "PBEsol": 1120.54}, "shifts": [{"from": "free GaEt3's Ga bonded to 3 C", "eV": {"r²SCAN": -2.08, "HSE06": -2.07, "PBEsol": -2.12}, "initial-state_part_in_r²SCAN_eV": -1.09, "final-state_part_in_r²SCAN_eV": -0.99}], "in_r²SCAN": {"bader_charge_without_and_with_the_hole_e": [1.55, 1.85], "species'_gain_of_bader_electrons_with_the_hole": 0.36, "correction_for_the_hole's_images_already_included_eV": 2.16}}, {"line": "N 1s", "atom": "N2", "which_is": "N in C2H7GaN, bonded to 2 H and Ga", "atoms_like_it_with_itself": 1, "bond_lengths_ang": {"H": [1.02, 1.02], "Ga": [1.88]}, "hydrogen_bonds": ["accepted from N, 2.14 Å from the H", "accepted from N, 1.98 Å from the H", "donated to N, 1.96 Å from the H"], "height_over_the_clean_face's_outermost_heavy_atom_ang": 0.8, "binding_energy_eV": {"r²SCAN": 401.22, "HSE06": 401.23, "PBEsol": 401.31}, "shifts": [{"from": "the substrate's own line", "eV": {"r²SCAN": 0.8, "HSE06": 0.79, "PBEsol": 0.76}, "initial-state_part_in_r²SCAN_eV": 0.22, "final-state_part_in_r²SCAN_eV": 0.58}, {"from": "free NH3's N bonded to 3 H", "eV": {"r²SCAN": -4.3, "HSE06": -4.29, "PBEsol": -4.21}, "initial-state_part_in_r²SCAN_eV": -1.5, "final-state_part_in_r²SCAN_eV": -2.8}], "in_r²SCAN": {"bader_charge_without_and_with_the_hole_e": [-1.43, -1.31], "species'_gain_of_bader_electrons_with_the_hole": 0.25, "correction_for_the_hole's_images_already_included_eV": 2.19}}, {"line": "C 1s", "atom": "C3", "which_is": "C in C2H7GaN, bonded to 2 H, C and Ga", "atoms_like_it_with_itself": 1, "bond_lengths_ang": {"H": [1.1, 1.1], "C": [1.53], "Ga": [2.0]}, "height_over_the_clean_face's_outermost_heavy_atom_ang": 2.0, "binding_energy_eV": {"r²SCAN": 287.95, "HSE06": 287.97, "PBEsol": 288.07}, "shifts": [{"from": "free GaEt3's C bonded to 2 H, C and Ga", "eV": {"r²SCAN": -1.54, "HSE06": -1.55, "PBEsol": -1.54}, "initial-state_part_in_r²SCAN_eV": -0.57, "final-state_part_in_r²SCAN_eV": -0.97}], "in_r²SCAN": {"bader_charge_without_and_with_the_hole_e": [-0.33, -1.16], "species'_gain_of_bader_electrons_with_the_hole": 0.19, "correction_for_the_hole's_images_already_included_eV": 2.36}}, {"line": "C 1s", "atom": "C4", "which_is": "C in C2H7GaN, bonded to 3 H and C", "atoms_like_it_with_itself": 1, "bond_lengths_ang": {"H": [1.09, 1.09, 1.09], "C": [1.53]}, "height_over_the_clean_face's_outermost_heavy_atom_ang": 2.6, "binding_energy_eV": {"r²SCAN": 288.88, "HSE06": 288.88, "PBEsol": 288.89}, "shifts": [{"from": "free GaEt3's C bonded to 3 H and C", "eV": {"r²SCAN": -1.44, "HSE06": -1.45, "PBEsol": -1.46}, "initial-state_part_in_r²SCAN_eV": -0.5, "final-state_part_in_r²SCAN_eV": -0.94}], "in_r²SCAN": {"bader_charge_without_and_with_the_hole_e": [0.04, -1.1], "species'_gain_of_bader_electrons_with_the_hole": 0.14, "correction_for_the_hole's_images_already_included_eV": 2.46}}, {"line": "N 1s", "atom": "N5", "which_is": "surface N bonded to 2 H and Si, and to Ga of the species", "atoms_like_it_with_itself": 1, "bond_lengths_ang": {"H": [1.02, 1.03], "Si": [1.78], "species Ga": [2.07]}, "hydrogen_bonds": ["donated to N, 1.98 Å from the H"], "height_over_the_clean_face's_outermost_heavy_atom_ang": 0.0, "binding_energy_eV": {"r²SCAN": 403.01, "HSE06": 403.05, "PBEsol": 402.98}, "shifts": [{"from": "the substrate's own line", "eV": {"r²SCAN": 2.59, "HSE06": 2.61, "PBEsol": 2.43}, "initial-state_part_in_r²SCAN_eV": 1.91, "final-state_part_in_r²SCAN_eV": 0.68}], "in_r²SCAN": {"bader_charge_without_and_with_the_hole_e": [-1.61, -1.44], "correction_for_the_hole's_images_already_included_eV": 2.08}}, {"line": "N 1s", "atom": "N6", "which_is": "surface N bonded to 2 Si, and to Ga of the species", "atoms_like_it_with_itself": 1, "bond_lengths_ang": {"Si": [1.71, 1.72], "species Ga": [1.94]}, "height_over_the_clean_face's_outermost_heavy_atom_ang": -1.4, "binding_energy_eV": {"r²SCAN": 400.13, "HSE06": 400.19, "PBEsol": 400.31}, "shifts": [{"from": "the substrate's own line", "eV": {"r²SCAN": -0.29, "HSE06": -0.25, "PBEsol": -0.24}, "initial-state_part_in_r²SCAN_eV": -0.15, "final-state_part_in_r²SCAN_eV": -0.14}], "in_r²SCAN": {"bader_charge_without_and_with_the_hole_e": [-2.13, -1.62], "correction_for_the_hole's_images_already_included_eV": 1.99}}], "agreement_of_the_functionals": {"shifts_whose_sign_they_agree_on": 7, "shifts_whose_sign_they_disagree_on": 0, "their_mean_span": "0.06 eV, or 3% of the shifts' mean size"}, "clean_face's_top_atoms'_binding_energies_in_r²SCAN_eV": ["N bonded to 2 H and Si, 0.0 Å deep: 402.16", "N bonded to H and 2 Si, 1.5 Å deep: 400.95", "N bonded to 3 Si, 1.2 Å deep: 400.59", "N bonded to 3 Si, 2.9 Å deep: 400.64"], "structure": {"about": "In Å, with z along the outward normal. The atoms with lines are numbered, and the rest of the species and the slab's nearest atoms follow.", "cell_ang": [[13.158, 0.0, 0.0], [-6.579, 11.395, 0.0], [0.0, 0.0, 23.0]], "atoms": ["Ga1 0.00 0.00 0.00", "N2 -1.80 0.19 0.52", "C3 0.95 -0.42 1.70", "C4 0.72 -1.79 2.33", "N5 0.77 1.89 -0.35", "N6 0.45 -0.82 -1.70", "H 1.13 -2.60 1.71", "H 1.19 -1.89 3.32", "H -0.34 -2.00 2.45", "H 0.55 0.35 2.38", "H 2.02 -0.19 1.64", "H -1.84 0.28 1.53", "H -2.37 0.96 0.16", "H 1.31 2.13 0.48", "H 0.03 2.59 -0.48", "Si 2.14 -1.11 -1.73", "Si -0.53 -0.89 -3.10", "Si 1.81 1.85 -1.79", "H 2.74 -1.49 0.49", "N -4.02 1.91 -0.29", "H -1.89 2.32 -1.16", "H -1.90 -1.76 0.24", "H -3.15 -0.47 -1.01", "H -4.44 1.00 -0.14", "H -4.13 2.49 0.53", "H -0.53 -2.65 -0.02", "H 2.53 -2.93 -0.30", "N 2.82 0.49 -1.57", "N 2.81 -1.97 -0.39", "N -1.58 0.50 -3.08", "N 2.56 -1.92 -3.20", "N -1.41 2.95 -1.80", "N 2.80 3.22 -1.81", "N 0.83 1.92 -3.20", "N -3.80 -0.57 -1.79", "N -1.54 -2.31 -3.14", "N -1.54 -2.64 -0.14"]}, "run_times": ["the ground state of a slab in VASP, in PBEsol and then r²SCAN and then HSE06, with its answer to a field (169 atoms): 2,003 s on 16 vCPUs (AMD EPYC).", "a core hole of a slab in VASP, in PBEsol and then r²SCAN and then HSE06, 6 runs (169 atoms): 589 to 1,304 s each on 16 vCPUs (AMD EPYC, Intel Xeon)."]}